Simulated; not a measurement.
{"formula": "Ca3As2", "space_group": "P-3m1", "property": "surface energy and band edges", "of": {"face": "(0 0 0 1)", "termination": "Ca, with As at 0.78 Å beneath it as cut"}, "method": {"name": "r²SCAN+rVV10 on a slab, with HSE06 for the band edges that are marked so", "program": "dft", "known_error": "In our tests on ten faces, ionisation energies were on average 0.4 eV off in HSE06 and 0.8 in r²SCAN, and up to 1.1 and 1.7 too low (MgO), and seven faces' affinities 0.3 and 0.4 eV off on average, and up to 0.9 and 1.2; the surface energy is untested."}, "notes": ["The cut breaks 10.1 Ca–As (3.07 Å) bonds per nm², for the two new faces together.", "The slab is bare and stoichiometric. A learned potential (PET-OMat) chose its cut and starting positions, from which r²SCAN+rVV10 relaxed it, with its middle held. A reconstruction may have been missed.", "The remaining notes are on the crystal's structure and ground state.", "The gap in r²SCAN+rVV10 is typically 20 to 30% too narrow, by our tests."], "caution": "The crystal's structure or ground state is in some doubt; see the notes after the results.", "values": {"surface_energy_J_per_m2": 0.62, "ionisation_energy_eV": 2.95, "electron_affinity_eV": 1.49, "ionisation_energy_hse06_eV": 3.01, "electron_affinity_hse06_eV": 1.21, "gap_at_face_eV": 1.47, "tensile_surface_stress_averaged_over_directions_N_per_m": 1.0, "outer_atoms_move_out_from_slab_middle_A": {"Ca": -0.05}}, "structure": {"cell": {"a": 4.787, "c": 7.043}, "sites": [["Ca", "1a", 0, 0, 0], ["Ca", "2d", "1/3", "2/3", 0.3379], ["As", "2d", "1/3", "2/3", 0.7732]], "relaxed_in": "r²SCAN+rVV10", "starting_structure": "a calculated one from the Alexandria database", "slab": {"atoms": 15, "thickness_A": 21.1, "surface_cell": {"a": 4.79, "b": 4.79, "gamma": 120.0}}}, "ground_state": {"method": "r²SCAN+rVV10", "program": "dft", "energy_above_hull_meV_per_atom": 22, "magnetic_order": "none"}, "notes_on_the_results": {"notes": ["The remaining notes are on the crystal's structure and ground state.", "The crystal lies 22 meV per atom above another structure of this formula, one from our own calculations in space group Pnma."]}, "run_times": {"this_property": ["The learned potential PET-OMat, first guess at the structure, which DFT may not use (5 atoms): 9 s on 4 vCPUs (AMD EPYC).", "The learned potential PET-OMat, screening and relaxations of candidate slabs, 3 runs (at most 128 atoms): from 31 s (1 face) to 2.8 min (12 faces) on 16 vCPUs, summing to 4.2 min.", "r²SCAN+rVV10 relaxation in a fixed cell (10 atoms, 16 k-points, cell with vacuum, 3 steps): 14 s on 4 vCPUs (Intel Xeon).", "r²SCAN+rVV10 relaxation in a fixed cell, 5 runs (cell with vacuum): from 15 s (15 atoms, 16 k-points, 2 steps) to 82 s (60 atoms, 10 k-points, 6 steps) on 16 vCPUs (Intel Xeon), summing to 3.2 min.", "r²SCAN+rVV10 single point, 7 runs: from 6 s (5 atoms, 100 k-points) to 23 s (10 atoms, 108 k-points) on 4 vCPUs (Intel Xeon), summing to 82 s.", "r²SCAN+rVV10 single point, 5 runs (cell with vacuum): from 12 s (20 atoms, 15 k-points) to 80 s (60 atoms, 12 k-points) on 16 vCPUs, summing to 2.9 min.", "r²SCAN+rVV10 single point with band energies, 3 runs (cell with vacuum): from 14 s (15 atoms, 25 k-points, bands at 12 k-points) to 3.6 min (60 atoms, 12 k-points, bands at 18 k-points) on 16 vCPUs (Intel Xeon), summing to 5.2 min.", "r²SCAN+rVV10 single point with band energies, 2 runs (5 atoms, bands at 1 k-point): 6 s (75 k-points) and 7 s (144 k-points) on 4 vCPUs (Intel Xeon).", "HSE06 single point with band energies (5 atoms, 144 k-points, bands at 1 k-point): 24 s on 16 vCPUs (AMD EPYC).", "HSE06 single point, 3 runs (cell with vacuum): from 13 s (10 atoms, 9 k-points) to 6.4 min (40 atoms, 8 k-points) on 16 vCPUs (Intel Xeon), summing to 7.3 min.", "Together these used 6.3 vCPU-hours.", "These runs were for 3 cuts of its faces together."]}}